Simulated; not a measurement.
{"formula": "LaPt2Cu", "space_group": "R-3m", "property": "relaxed structure and formation energy", "method": {"name": "r²SCAN", "program": "our DFT code", "known_error": "On alloys and other crystals with few anions or none in our tests, it missed measured formation enthalpies by 0.05 eV per atom and volumes by 1.5% on average. Its competing phases and elements may have used any of our builds. Put on one zero, their energies agreed within 0.13 meV per atom in nine of ten, but about one magnetic run in fifty ended in another state."}, "notes": ["A learned potential took the relaxation's first steps, and DFT finished it. No distortion of lower symmetry was looked for, except any that an order of spins or orbitals brings, so the crystal may be unstable against one.", "The values with spin–orbit coupling rest on a further run, with no atom moved. All the others leave it out. In our tests on six compounds, our DFT code and VASP differed by 0.01 eV per atom on average in the coupling's effect on the formation energy.", "The hull is built from a list of measured and predicted phases of these elements, in the same method. Most of those were relaxed by a learned potential and then loosely by DFT, which in a few left the potential's cell as it was.", "In our tests the cohesive energies of 22 transition metals missed by 0.4 eV per atom on average, and a compound carries its elements' errors in proportion.", "The states at the Fermi level are averaged over about 0.1 eV.", "A label such as La1 counts that element's sites, in the structure's order.", "The formation energy is relative to double hcp La, fcc Pt and fcc Cu.", "Our list of phases has no other structure of this formula, so none was compared."], "values": {"formation_energy_eV_per_atom": -0.873, "energy_above_hull_meV_per_atom": 26, "cohesive_energy_eV_per_atom": 5.67, "band_gap_eV": 0.0, "states_at_fermi_level_per_eV_per_atom": 0.42, "unenhanced_sommerfeld_coefficient_mJ_per_K2_per_mol_of_atoms": 1.0, "density_g_per_cm3": 13.39, "volume_Å3_per_atom": 18.37, "magnetic_order": "none", "formation_energy_with_spin_orbit_eV_per_atom": -0.856, "band_gap_with_spin_orbit_eV": 0.0, "states_at_fermi_level_with_spin_orbit_per_eV_per_atom": 0.42, "dimensions_of_bonding": 3, "is_polar": false, "nearest_neighbours_Å": {"Pt–Cu": 2.6, "La–Pt": 3.11, "La–Cu": 3.18}, "neighbours": {"La1": "6 Cu at 3.18 Å, 12 Pt at 3.44 Å and 2 La at 3.51 Å", "La2": "9 Pt (6 at 3.11 and 3 at 3.23 Å), 3 Cu at 3.25 Å and 4 La (3 at 3.46 and 1 at 3.51 Å)", "Pt": "3 Cu (1 at 2.60, 1 at 2.61 and 1 at 2.66 Å), 4 Pt (2 at 2.75 and 2 at 2.76 Å) and 5 La (2 at 3.11, 1 at 3.23 and 2 at 3.44 Å) [icosahedron]", "Cu1": "6 Pt at 2.66 Å and 6 La at 3.25 Å [icosahedron]", "Cu2": "6 Pt (3 at 2.60 and 3 at 2.61 Å), 3 La at 3.18 Å and 3 Cu at 3.18 Å"}, "lowest_mixture_of_other_formulas": [{"formula": "LaPt2Cu3", "space_group": "Cmmm", "share_of_atoms": 0.5, "formation_energy_eV_per_atom": -0.632, "structure_is_by_analogy": true}, {"formula": "La7Pt16", "space_group": "I-42m", "share_of_atoms": 0.383, "formation_energy_eV_per_atom": -1.148, "structure_is_by_analogy": true}, {"formula": "La3Pt4", "space_group": "R-3", "share_of_atoms": 0.117, "formation_energy_eV_per_atom": -1.23, "structure_is_from": "the Materials Project"}], "energy_above_that_mixture_meV_per_atom": 26}, "structure": {"cell": {"a": 5.511, "c": 25.142}, "sites": [["La", "3a", 0, 0, 0], ["La", "6c", 0, 0, 0.1396], ["Pt", "18h", 0.1665, 0.8335, 0.2513], ["Cu", "3b", 0, 0, 0.5], ["Cu", "6c", 0, 0, 0.3329]], "relaxed_in": "r²SCAN", "before_relaxation": {"source": "a calculated one from the Alexandria database", "space_group": "R-3m", "cell": {"a": 5.539, "c": 25.432}, "sites": [["La", "3a", 0, 0, 0], ["La", "6c", 0, 0, 0.1393], ["Pt", "18h", 0.1663, 0.8337, 0.251], ["Cu", "3b", 0, 0, 0.5], ["Cu", "6c", 0, 0, 0.333]]}}, "notes_on_the_results": {"notes": ["The relaxed crystal is itself among the listed phases, one from Alexandria.", "No lower state came from starting with parallel or opposed spins."]}, "run_times": {"relaxation_and_ground_state": ["The learned potential PET-MAD, first guess at the structure, which DFT may not use (12 atoms): 12 s on 4 vCPUs (Intel Xeon).", "Our DFT code, r²SCAN single point, 9 runs (12 atoms): from 13 s (49 k-points, spin-polarised) to 29 s (500 k-points) on 4 vCPUs (AMD EPYC), summing to 3.0 min.", "Our DFT code, r²SCAN single point, 3 runs (24 atoms, spin-polarised, light settings): from 17 s (98 k-points) to 28 s (100 k-points) on 16 vCPUs (AMD EPYC), summing to 63 s.", "Our DFT code, r²SCAN relaxation (12 atoms, 196 k-points, 4 steps): 9 s on 16 vCPUs (AMD EPYC).", "Our DFT code, r²SCAN single point with band energies (12 atoms, 196 k-points, bands at 150 k-points): 14 s on 16 vCPUs (Intel Xeon).", "Our DFT code, r²SCAN single point with density of states (12 atoms, 108 k-points, 864-point k-mesh for the density of states): 11 s on 16 vCPUs (AMD EPYC).", "Our DFT code, r²SCAN+SOC single point with density of states (12 atoms, 108 k-points, 864-point k-mesh for the density of states): 33 s on 16 vCPUs (AMD EPYC).", "Together these used 47 vCPU-minutes."]}}